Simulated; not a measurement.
{"formula": "BaAs2P", "space_group": "C2/m", "property": "infrared spectrum", "method": {"name": "r²SCAN+rVV10, from the harmonic vibrations at Γ and the Born charges, with the response to a field in r²SCAN", "program": "dft", "known_error": "In our tests of r²SCAN on 200 measured infrared and Raman lines of 41 crystals, half of the frequencies were within 1.6% and nine in ten within 7%, soft ones worst, but no intensity was compared with a measurement."}, "notes": ["By symmetry, the optical modes are 7Ag + 5Bg, seen in Raman spectra alone; and 4Au + 5Bu, seen in infrared spectra alone.", "Only a few kinds of bond are examined in naming a mode's motion, so it may also stretch others.", "The lines are at their harmonic, transverse frequencies. Stability away from Γ wasn't calculated. Intensities are areas, averaged over directions and for a mole of the formula as it's written. A relative one has the largest as 100, and is null where symmetry forbids the line. Brackets give the direction of the field that is absorbed. Only the main shares of the kinetic energy are given."], "caution": "Some of these results are doubtful; see the notes after them.", "values": {"infrared_active_lines": 9, "strongest_line_cm-1": 103, "its_intensity_km_per_mol": 111, "total_intensity_km_per_mol": 392, "highest_polar_longitudinal_frequency_cm-1": 339, "lines": [{"frequency_cm-1": 56, "symmetry": "Bg", "relative_intensity": null, "raman_active": true, "kinetic_energy": "As 71%, Ba 26%"}, {"frequency_cm-1": 76, "symmetry": "Ag", "relative_intensity": null, "raman_active": true, "kinetic_energy": "Ba 90%"}, {"frequency_cm-1": 83, "symmetry": "Ag", "relative_intensity": null, "raman_active": true, "kinetic_energy": "Ba 91%"}, {"frequency_cm-1": 90, "symmetry": "Bg", "relative_intensity": null, "raman_active": true, "kinetic_energy": "Ba 64%, As 30%"}, {"frequency_cm-1": 93, "symmetry": "Bu (⊥ b)", "relative_intensity": 59, "raman_active": false, "kinetic_energy": "Ba 55%, As 43%"}, {"frequency_cm-1": 103, "symmetry": "Au (∥ b)", "relative_intensity": 100, "raman_active": false, "kinetic_energy": "Ba 56%, As 35%"}, {"frequency_cm-1": 108, "symmetry": "Bg", "relative_intensity": null, "raman_active": true, "kinetic_energy": "As 99%"}, {"frequency_cm-1": 111, "symmetry": "Bu (⊥ b)", "relative_intensity": 91, "raman_active": false, "kinetic_energy": "Ba 55%, As 31%"}, {"frequency_cm-1": 119, "symmetry": "Au (∥ b)", "relative_intensity": 5, "raman_active": false, "kinetic_energy": "As 96%"}, {"frequency_cm-1": 136, "symmetry": "Ag", "relative_intensity": null, "raman_active": true, "kinetic_energy": "As 82%, Ba 17%"}, {"frequency_cm-1": 142, "symmetry": "Bu (⊥ b)", "relative_intensity": 33, "raman_active": false, "kinetic_energy": "As 56%, P 41%"}, {"frequency_cm-1": 157, "symmetry": "Bg", "relative_intensity": null, "raman_active": true, "kinetic_energy": "As 82%"}, {"frequency_cm-1": 177, "symmetry": "Ag", "relative_intensity": null, "raman_active": true, "kinetic_energy": "As 82%, P 17%"}, {"frequency_cm-1": 216, "symmetry": "Bu (⊥ b)", "relative_intensity": 9, "raman_active": false, "kinetic_energy": "P 53%, As 46%"}, {"frequency_cm-1": 225, "symmetry": "Au (∥ b)", "relative_intensity": 0, "raman_active": false, "kinetic_energy": "As 100%"}, {"frequency_cm-1": 228, "symmetry": "Ag", "relative_intensity": null, "raman_active": true, "kinetic_energy": "As 93%"}, {"frequency_cm-1": 298, "symmetry": "Ag", "relative_intensity": null, "raman_active": true, "kinetic_energy": "P 74%, As 26%", "motion": "stretches As–P"}, {"frequency_cm-1": 310, "symmetry": "Bu (⊥ b)", "relative_intensity": 7, "raman_active": false, "kinetic_energy": "P 70%, As 30%", "motion": "stretches As–P"}, {"frequency_cm-1": 335, "symmetry": "Au (∥ b)", "relative_intensity": 49, "raman_active": false, "kinetic_energy": "P 78%, As 22%", "motion": "stretches As–P"}, {"frequency_cm-1": 365, "symmetry": "Bg", "relative_intensity": null, "raman_active": true, "kinetic_energy": "P 81%, As 19%", "motion": "stretches As–P"}, {"frequency_cm-1": 427, "symmetry": "Ag", "relative_intensity": null, "raman_active": true, "kinetic_energy": "P 99%", "motion": "stretches P–P"}]}, "structure": {"cell": {"a": 11.794, "b": 7.95, "c": 4.952, "beta": 113.24}, "sites": [["Ba", "4i", 0.173, 0, 0.3244], ["As", "8j", 0.0922, 0.2627, 0.7281], ["P", "4i", 0.4064, 0, 1.0011]], "relaxed_in": "r²SCAN+rVV10", "starting_structure": "a calculated one, made by putting other elements into a structure from the Materials Project or the Crystallography Open Database and relaxing it with the learned potential PET-OMat"}, "ground_state": {"method": "r²SCAN+rVV10", "program": "dft", "energy_above_hull_meV_per_atom": 11, "magnetic_order": "none"}, "notes_on_the_results": {"notes": ["The second strongest line, at 111 cm⁻¹, is 91% as strong as the strongest, so a small error could make them change places.", "The Born charges, as means over directions and each element's atoms, are 2.86 for Ba, −1.41 for As and −0.03 for P. A line's dipole needn't follow from the mean Born charges, since their principal values run from −1.86 to −0.78 for As and from −0.89 to 0.65 for P.", "The remaining notes are on the crystal's structure and ground state.", "At its size, the gap in r²SCAN+rVV10 is typically 20 to 40% too narrow, by our tests, and can be under half the real one."]}, "run_times": {"this_property": ["r²SCAN+rVV10 finite-difference Γ-point phonons with their ground state (8 atoms, 120 k-points): 6 s on one H100 GPU.", "r²SCAN DFPT permittivity and Born charges with their ground state (8 atoms, 120 k-points, further k-points of its own for the field's response): 4 s on one H100 GPU.", "Together these used 10 s of an H100."]}}